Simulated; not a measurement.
{"step": "cyclo[CH2CH2CHCHCH2CHCHCH]* → cyclo[CH2CHCHCH2CHCHCHCH]* + H*", "face": "θ-CuAl₂(101)", "about": "Part of a network of reactions for the thermal atomic layer deposition of CuAl2 on itself. The slab was cut from the crystal at rev-vdW-DF2's lattice (a = 6.044, c = 4.870 Å), and is 6.3 Å thick, with its lowest 42% of atoms held and Al and Cu outermost. In rev-vdW-DF2 its surface energy is 20% above that of the lowest face that was tried, (001), at chemical potentials midway between those of the film's equilibria with its two neighbouring solids. In rev-vdW-DF2's tests of this slab with Cl, CO and an adatom, a finer k-mesh than the energies' moved an energy of adsorption by up to 0.03 eV (2.5%), a wider cell (where the site was the same) by 0.01 eV (1.1%), and more held layers by 0.11 eV (10.4%), where the percentages are of those energies' mean size. By rev-vdW-DF2's static energies this ending would take up more Al even at the film's Al-poor limit, so a lone fragment here binds to a face that would probably be partly covered. The film is taken to be this form of the crystal, though it may grow in another, or be amorphous.", "method": "Plane-wave PAW DFT in our DFT code. rev-vdW-DF2 made the structures and vibrations, from starts that learned potentials proposed, and r²SCAN+rVV10, optB88-vdW and RPBE are single points on those structures. optB88-vdW is close kin to rev-vdW-DF2, so their agreement shows little, and RPBE has no dispersion, so it binds large fragments too weakly. A star marks what is adsorbed. Each fragment is alone in its cell on a clean face, where a film that grows is crowded and rough. Energies are electronic, with no zero-point energy unless they say so. The slab is Al48Cu24, with its lowest 30 atoms held, in a cell of 1.41 nm² by 25 Å, with a dipole correction. Its k-mesh is 2×2 shifted for structures and 3×3 shifted for energies, which are extrapolated from a Gaussian smearing of 0.2 eV. Each energy had a search for lower electronic states. rev-vdW-DF2's also tested for a magnet, and the other methods have spin only where it found one. Wavenumbers are with the slab held still, so by the reduced mass the stretch of a bond to one of its atoms is too low, by up to about half where that atom is much the lighter. Reactants and products are each at their lowest found, and apart, from runs that aren't among those timed here. Atoms count as bonded within 1.22 times the sum of their covalent radii plus 0.1 Å, and hollows of different stacking aren't told apart.", "search": "The learned potential PET-MAD began 18 scans and 40 guesses with the bonds half made, and refined the lowest, which it also tried at 24 other places. Another learned potential climbed from 32 copies of the lowest tops. DFT tried 3 of the lowest paths, and a lower one may exist. Moves between sites and conformers are taken to be faster than the step. One calculator jumped between all these structures, which is the likely cause of any warning on its trajectory's energy.", "known_errors": ["Against 15 barriers of small molecules on Ru, Rh, Ir and NiAl, derived from measurements (three are those of functionals that match molecular beams, one of them RPBE), the mean absolute error was 0.41 eV (46% of the mean size) in rev-vdW-DF2, 0.50 (55%) in r²SCAN+rVV10, 0.35 (39%) in optB88-vdW and 0.16 (18%) in RPBE. On average rev-vdW-DF2 put the 7 from the gas 0.56 eV (77%) too low, the 5 splittings on the surface 0.29 eV (31%) too low and the 3 recombinations 0.28 eV (22%) too high. In rev-vdW-DF2, 29 differences between them of over 0.2 eV (0.87 on average) were 58% off, and 86% had the right sign. So rev-vdW-DF2 missed our pass mark (0.2 eV and 25%, with differences under 50% off and 85% right in sign). RPBE met it. Trends between faces are barely tested. No measured case had a halogen, a precursor or a large ligand, or was on Mo or a silicide.", "A random 162 steps were searched again on PET-MAD alone, about three times as hard and from another seed. In rev-vdW-DF2 its top was over 0.1 eV lower (about 14% of a typical barrier) in 24, and that much higher in 11. Only 10 of the lower ones were converged saddles that lead to the products, and those were at most 0.5 eV lower.", "As a test of the program alone, VASP made r²SCAN+rVV10 single points on the same structures for 1099 steps of smaller fragments without spin. Its barriers differed from our DFT code's by a mean 0.004 eV (0.6% of their mean size), and by at most 0.03."], "outcome": "The top is a saddle that was converged on DFT's forces, with a negative curvature along its mode. DFT relaxations from its two sides gave the structures before and after it. Those could stop at 0.05 eV/Å, so either may be a shelf and no true minimum.", "top_above_the_reactants_eV": {"rev-vdW-DF2": 1.14, "r²SCAN+rVV10": 1.14, "optB88-vdW": 1.13, "RPBE": 1.17, "range": "0.04 eV, 3% of their mean size (0.01 eV without RPBE)"}, "reaction_energy_eV": {"rev-vdW-DF2": 0.29, "r²SCAN+rVV10": 0.23, "optB88-vdW": 0.39, "RPBE": 0.64, "range": "0.41 eV, 106% of their mean size (0.16 eV without RPBE)", "signs": "agree"}, "rates": {"about": "By transition-state theory, at kT/h over the highest in free energy of the top and the two sides, with no tunnelling, diffusion or count of equivalent paths. Where two fragments meet, a constant is per site, and is to be multiplied by both coverages. The adsorbate's atoms vibrate harmonically on a rigid slab, with imaginary modes and those under 50 cm⁻¹ raised to that, which understates the entropy of what is loosely bound.", "°C": [200, 300, 400], "forward": {"rev-vdW-DF2_zero_point_change_to_the_top_eV": -0.2, "rev-vdW-DF2_prefactor_over_the_top_at_300_°C_per_s": "1.0e+13", "log10_rate_constant_per_s": {"rev-vdW-DF2": [2.9, 4.8, 6.1], "r²SCAN+rVV10": [2.9, 4.7, 6.1], "optB88-vdW": [3.0, 4.8, 6.1], "RPBE": [2.6, 4.5, 5.8], "range": [0.4, 0.3, 0.3], "range_without_RPBE": [0.1, 0.1, 0.0]}}, "backward": {"rev-vdW-DF2_zero_point_change_to_the_top_eV": -0.04, "rev-vdW-DF2_prefactor_over_the_top_at_300_°C_per_s": "1.2e+14", "log10_rate_constant_per_s": {"rev-vdW-DF2": [5.4, 7.0, 8.1], "r²SCAN+rVV10": [4.6, 6.3, 7.6], "optB88-vdW": [6.5, 7.9, 8.9], "RPBE": [8.7, 9.7, 10.4], "range": [4.1, 3.4, 2.8], "range_without_RPBE": [1.9, 1.6, 1.3]}}}, "in_rev-vdW-DF2": {"apart": {"cyclo[CH2CH2CHCHCH2CHCHCH]*": "C to 1 Al; C to 1 Cu", "cyclo[CH2CHCHCH2CHCHCHCH]*": "C to 1 Al (×2); C to 1 Cu (×2)", "H*": "H to 1 Al and 1 Cu"}, "along_the_path": {"before": {"eV_against_the_top_on_the_structures_mesh": -0.88, "parting_C15–H16_Å": 1.11, "bonded": "C to 1 Al"}, "top": {"eV_against_the_top_on_the_structures_mesh": 0.0, "parting_C15–H16_Å": 1.75, "bonded": "C to 1 Al; H to 1 Al and 1 Cu"}, "after": {"eV_against_the_top_on_the_structures_mesh": -0.23, "parting_C15–H16_Å": 3.14, "bonded": "C to 1 Al; H to 1 Al and 1 Cu"}}, "at_the_top": {"bonds_to_the_slab_Å": {"C3–Al(s)": [2.16], "H16–Cu(s)": [1.75], "H16–Al(s)": [1.93]}, "own_bonds_Å": {"C1–C3": 1.44, "C3–C5": 1.55, "C5–C8": 1.5, "C8–C10": 1.34, "C10–C12": 1.5, "C12–C15": 1.52, "C1–C18": 1.4, "C15–C18": 1.41}, "bader_charge_e": -0.82, "bader_charges_e": {"C1": -0.06, "C3": -0.45, "C5": 0.04, "C8": -0.03, "C10": -0.03, "C12": 0.05, "C15": -0.04, "C18": -0.02}, "work_function_eV": {"clean": 4.6, "with_it": 4.12}, "d_band_centre_of_the_bonded_atoms_when_clean_eV": -3.3, "largest_move_of_a_slab_atom_Å": 0.15, "wavenumbers_cm-1": "710i 40 48 75 104 130 166 226 249 279 334 394 486 510 536 604 703 715 739 758 790 808 854 878 897 933 944 952 995 1041 1047 1075 1155 1201 1214 1227 1271 1276 1287 1341 1359 1386 1413 1445 1460 1494 1634 2906 2913 2969 2977 2987 3017 3028 3044 3053 3075", "structure_Å": "C1 0.00 0.00 2.43; H2 -0.38 -1.03 2.43; C3 1.39 0.09 2.09; H4 1.89 -0.88 2.19; C5 2.34 1.25 2.48; H6 2.27 2.10 1.78; H7 3.37 0.88 2.40; C8 2.05 1.74 3.88; H9 2.60 1.28 4.70; C10 1.10 2.64 4.13; H11 0.87 2.93 5.16; C12 0.25 3.24 3.04; H13 -0.12 4.23 3.33; H14 0.86 3.40 2.13; C15 -0.95 2.36 2.74; H16 -1.19 2.91 1.09; H17 -1.92 2.81 3.01; C18 -0.99 0.95 2.68; H19 -2.00 0.53 2.76; Al(s) 1.06 0.35 -0.03; Cu(s) -0.48 2.25 -0.37; Al(s) -1.86 4.31 -0.07"}}, "doubts": ["Some of these results are doubtful; see the notes after them."], "notes_on_the_results": {"doubts": ["cyclo[CH2CHCHCH2CHCHCHCH]* moves an atom of the slab by 0.83 Å, so it doesn't simply lie on the face as that was cut."]}, "run_times": ["a search for a fragment's poses with the learned potential PET-MAD (91 atoms): 578 s on 16 vCPUs (AMD EPYC).", "a search for a step's saddles with the learned potential PET-MAD (91 atoms): 957 s on 16 vCPUs (AMD EPYC).", "rev-vdW-DF2 search for a saddle and its ends in our DFT code, with the learned potential PET-MAD choosing the steps (91 atoms): 1,384 s on 16 vCPUs (Intel Xeon).", "rev-vdW-DF2 relaxation of a slab in our DFT code (72 atoms): 53 s on 16 vCPUs (Intel Xeon).", "rev-vdW-DF2 single point on a slab in our DFT code, with a search for lower electronic states, 3 runs (72 to 91 atoms): 18 to 295 s each on 16 vCPUs (AMD EPYC, Intel Xeon).", "r²SCAN+rVV10 single point on a slab in our DFT code, with a search for lower electronic states, 2 runs (72 to 91 atoms): 149 to 322 s each on 16 vCPUs (AMD EPYC, Intel Xeon).", "optB88-vdW single point on a slab in our DFT code, with a search for lower electronic states, 2 runs (72 to 91 atoms): 32 to 71 s each on 16 vCPUs (AMD EPYC, Intel Xeon).", "RPBE single point on a slab in our DFT code, with a search for lower electronic states, 2 runs (72 to 91 atoms): 27 to 63 s each on 16 vCPUs (AMD EPYC, Intel Xeon).", "searches for saddles and their ends with a learned potential, and not DFT (91 atoms): 29 s on one shared H100.", "rev-vdW-DF2 force constants of an adsorbate by finite differences in our DFT code, 4 runs (91 atoms): 311 to 1,406 s each on 16 vCPUs (AMD EPYC, Intel Xeon)."]}